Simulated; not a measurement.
{"material": "amorphous SiO₂/largely crystalline HfO₂ with an oxide layer of 75% Ge and 25% Ca", "family": "dipole layers between amorphous silica and largely crystalline hafnia", "design": {"dopant": "Ge", "codopant": "Ca", "share": 25}, "added_cations_1e14_per_cm2": {"Ca": 1.81, "Ge": 5.44}, "method": "Learned potentials made this structure. NEP89 quenched the two films, and PET-MAD relaxed them, and then, with every mass set to 25 u, melted the middle of the stack at 5000 K, held it at 3200 K for 4.5 ps, cooled it to 1400 K in 9 ps and then to 100 K, and relaxed it. r²SCAN at 500 eV (PAW, Γ point, dipole correction) then relaxed it for up to 12 steps, towards 0.12 eV/Å. Atoms tagged 0 stayed where the potentials put them, and those tagged 2 moved as one body. The undoped stacks' and crystalline oxides' values were calculated beforehand in the DFT code, with the same PAW files. A threshold shift is the vacuum step of a blank, which is the same stack with a layer of HfO₂, less this stack's.", "check_against_measurements": "This method missed its check: for six elements, differences between mean shifts were 0.32 V off, where 0.25 was allowed and predicting no change gives 0.44. That supports a large change's direction, and not its size. The other quantities are unchecked. No measured shift was compared for Ca. No measured shift was compared for Ge.", "limits": "There is no silicon channel, gate metal or fixed charge, and the layer was put at the interface by hand. The potentials have no explicit long-range electrostatics. PET-MAD's energies favour large dipoles more than r²SCAN's do, so it probably exaggerates differences between layers. The slab's free faces can set its gap. The melt's height is fixed by an assumed volume for each oxide, which the added thickness mostly repeats.", "note": "This is one small glass. Its step scatters from glass to glass by 0.6 to 1.2 V, depending on the layer, so only the mean of many is a prediction. A state's shares are as the DFT code divides it among the atoms, and another division would give other shares.", "zero_of_the_shifts": "The blank only adds HfO₂ to HfO₂, which should shift nothing, yet its vacuum step lies 0.26 ± 0.05 V from that of the stack with no layer, for an unknown cause. So the zero of these shifts is unsure by about that much, and those from the blank were mostly more negative than the measured ones. This layer's mean shift is negative from the blank and positive from the stack with no layer, so the calculation doesn't show which way it moves a threshold.", "threshold_shift_of_all_cells_V": {"mean": -0.26, "standard_error": 0.087, "cells": 128, "mean_from_the_stack_with_no_layer": 0.005}, "r2SCAN": {"vacuum_step_hafnia_less_silica_eV": -1.007, "slab_gap_eV": 3.448, "highest_filled_state_shares": {"O": 0.96, "Si": 0.0, "Hf": 0.04, "Ge": 0.0, "Ca": 0.0}, "lowest_empty_state_shares": {"O": 0.45, "Si": 0.0, "Hf": 0.45, "Ge": 0.1, "Ca": 0.0}, "threshold_shift_V": -0.362, "largest_force_left_eV_per_angstrom": 0.084, "dopants": {"Ca": {"effective_coordination_number": 4.3, "oxygen_bond_angstrom": 2.293, "share_of_its_oxygens_on_Si": 0.3, "share_of_its_oxygens_on_Hf": 0.7}, "Ge": {"effective_coordination_number": 3.96, "oxygen_bond_angstrom": 1.756, "share_of_its_oxygens_on_Si": 0.14, "share_of_its_oxygens_on_Hf": 0.71}}, "Si_O_Si_bridges": 42, "oxygens_on_one_Si": 12, "O_O_bonds": 0}, "structure_from_the_learned_potentials": {"cell_angstrom": [10.5, 10.5, 29.0], "elements": "O O Si O O O O Si Si O O Si O O O Si O O Si Si Si O O Si O O O Si O O Si Si O O O O O Si Si O O O Si Si O O Si O O Si O O O O O O O O O Si O Si Si O O O O Si Si O O Si Hf O O O Hf Hf O O O Hf O Hf O Hf Hf O O Hf Hf O O O O Hf O O O O Hf Hf O Hf Hf O O O O O O O O O Hf Hf Hf Hf O O O O O Hf O O Hf O O O O Hf O O O Hf Hf O O O Hf O O O Ge O O O Ge O O Ge Ge O Ge O O Ge O Ca O O Ca O O O", "tags": "1000101110101100011011011111001100111011010100010001010111100101000010001122121211112122222221222112121221121122111212221221111111121222112212211111111111111111111111", "positions_angstrom": [[9.835, 3.171, 10.098], [0.514, 7.755, 8.033], [7.578, 5.099, 6.072], [5.448, 2.96, 7.426], [9.846, 0.809, 11.295], [6.96, 9.418, 5.854], [6.655, 6.595, 15.414], [9.033, 4.6, 10.454], [2.664, 0.505, 9.541], [1.35, 4.02, 5.487], [5.662, 1.995, 14.299], [0.034, 3.964, 6.472], [1.311, 1.416, 9.731], [5.307, 0.762, 11.993], [3.249, 5.728, 5.717], [6.077, 6.374, 8.325], [7.47, 6.648, 5.498], [9.696, 5.874, 9.668], [10.202, 1.603, 9.893], [3.808, 7.034, 6.482], [6.223, 3.339, 10.436], [7.472, 4.286, 10.023], [5.039, 7.69, 5.653], [6.216, 1.838, 12.823], [8.712, 9.286, 12.741], [7.636, 10.044, 10.518], [6.507, 1.793, 10.079], [4.992, 8.063, 10.494], [6.71, 7.757, 7.758], [0.316, 5.029, 7.663], [6.391, 0.202, 9.738], [4.188, 10.112, 12.202], [4.504, 6.445, 7.856], [2.979, 3.756, 7.558], [8.414, 1.355, 15.686], [3.032, 0.032, 11.081], [8.916, 3.713, 17.543], [4.164, 3.02, 8.383], [5.127, 6.121, 15.378], [7.737, 1.142, 12.782], [4.05, 3.232, 5.235], [1.786, 5.955, 9.636], [5.555, 2.891, 5.819], [8.482, 0.02, 11.777], [9.461, 0.794, 8.666], [3.743, 1.508, 8.791], [9.966, 0.881, 7.136], [5.237, 9.533, 9.774], [0.534, 10.145, 6.823], [2.902, 4.169, 5.967], [2.411, 9.718, 8.563], [5.974, 6.845, 9.941], [6.595, 4.036, 5.307], [7.67, 0.122, 18.618], [0.008, 2.388, 6.859], [2.002, 5.549, 14.778], [4.89, 8.634, 12.059], [2.931, 5.463, 11.949], [3.504, 7.547, 10.295], [0.559, 6.25, 8.674], [9.084, 4.483, 5.906], [3.845, 4.226, 17.32], [1.488, 8.949, 7.477], [4.814, 3.776, 9.705], [8.576, 0.774, 6.326], [6.12, 1.372, 5.644], [6.996, 5.216, 7.607], [7.029, 0.372, 6.58], [2.327, 6.68, 11.018], [2.605, 8.134, 6.591], [6.599, 0.377, 8.205], [6.583, 7.89, 6.134], [0.786, 10.28, 16.003], [3.087, 8.847, 20.13], [6.509, 5.493, 23.757], [1.59, 0.245, 21.951], [1.686, 6.604, 16.431], [2.701, 8.992, 22.233], [10.088, 10.358, 17.545], [9.367, 3.743, 21.753], [4.087, 3.541, 18.758], [2.096, 4.01, 19.54], [8.859, 8.525, 15.542], [9.21, 3.655, 19.514], [4.067, 1.995, 23.722], [8.544, 6.705, 16.049], [0.115, 0.241, 23.338], [4.12, 0.245, 21.757], [9.316, 1.994, 23.713], [2.704, 1.994, 22.242], [7.951, 5.492, 22.23], [9.314, 5.497, 23.709], [6.51, 8.988, 23.758], [2.438, 2.06, 19.826], [1.258, 1.993, 23.765], [5.366, 0.239, 23.342], [4.118, 3.742, 21.758], [2.184, 10.4, 17.937], [10.198, 1.926, 19.554], [6.836, 3.74, 21.95], [9.525, 6.914, 19.459], [5.364, 7.24, 23.336], [0.309, 4.988, 19.567], [5.365, 3.741, 23.343], [7.953, 1.992, 22.235], [8.059, 7.221, 18.037], [6.522, 2.561, 17.267], [1.587, 3.743, 21.952], [3.001, 5.699, 20.147], [5.418, 7.384, 19.289], [9.365, 7.241, 21.746], [6.837, 0.241, 21.948], [8.281, 5.486, 20.079], [0.354, 8.729, 19.527], [3.714, 1.722, 14.81], [0.112, 3.742, 23.341], [4.87, 9.263, 15.439], [2.701, 5.494, 22.236], [1.257, 5.495, 23.759], [9.369, 0.246, 21.751], [2.322, 4.815, 17.576], [4.115, 7.24, 21.752], [6.51, 1.989, 23.762], [3.589, 1.44, 18.174], [7.596, 2.375, 19.996], [4.096, 7.387, 15.464], [9.584, 0.046, 19.408], [5.176, 0.844, 19.086], [6.046, 9.055, 16.97], [7.963, 4.174, 15.014], [1.431, 8.423, 15.677], [0.112, 7.242, 23.333], [8.369, 8.759, 20.065], [1.584, 7.243, 21.941], [4.067, 8.99, 23.708], [7.951, 8.991, 22.228], [8.244, 10.178, 14.622], [3.674, 2.859, 16.487], [6.835, 7.242, 21.94], [1.259, 8.989, 23.758], [6.804, 8.629, 18.651], [9.316, 8.993, 23.703], [4.065, 5.495, 23.713], [3.629, 10.324, 13.726], [6.706, 1.588, 18.718], [4.873, 5.297, 16.787], [2.926, 3.073, 13.486], [1.805, 1.298, 15.325], [3.058, 4.83, 13.557], [10.345, 10.381, 14.28], [4.699, 5.154, 14.152], [1.92, 8.941, 18.802], [9.275, 4.516, 13.754], [10.376, 3.264, 13.82], [3.845, 7.217, 19.872], [4.167, 0.402, 16.369], [8.952, 4.899, 12.051], [7.996, 2.915, 16.271], [9.643, 6.11, 14.437], [0.918, 1.606, 13.167], [6.148, 3.276, 12.065], [6.365, 9.676, 14.327], [0.043, 8.048, 13.466], [1.289, 7.564, 11.805], [10.377, 6.571, 17.31], [2.658, 7.478, 18.135]]}, "structure_after_r2SCAN": {"cell_angstrom": [10.5, 10.5, 29.0], "elements": "O O Si O O O O Si Si O O Si O O O Si O O Si Si Si O O Si O O O Si O O Si Si O O O O O Si Si O O O Si Si O O Si O O Si O O O O O O O O O Si O Si Si O O O O Si Si O O Si Hf O O O Hf Hf O O O Hf O Hf O Hf Hf O O Hf Hf O O O O Hf O O O O Hf Hf O Hf Hf O O O O O O O O O Hf Hf Hf Hf O O O O O Hf O O Hf O O O O Hf O O O Hf Hf O O O Hf O O O Ge O O O Ge O O Ge Ge O Ge O O Ge O Ca O O Ca O O O", "tags": "1000101110101100011011011111001100111011010100010001010111100101000010001122121211112122222221222112121221121122111212221221111111121222112212211111111111111111111111", "positions_angstrom": [[9.854, 3.168, 10.065], [0.514, 7.755, 8.033], [7.578, 5.099, 6.072], [5.448, 2.96, 7.426], [9.913, 0.793, 11.267], [6.96, 9.418, 5.854], [6.813, 6.522, 15.338], [9.058, 4.591, 10.445], [2.679, 0.502, 9.533], [1.35, 4.02, 5.487], [5.796, 1.945, 14.278], [0.034, 3.964, 6.472], [1.335, 1.422, 9.712], [5.402, 0.71, 11.959], [3.249, 5.728, 5.717], [6.077, 6.374, 8.325], [7.47, 6.648, 5.498], [9.714, 5.874, 9.671], [10.231, 1.606, 9.875], [3.808, 7.034, 6.482], [6.256, 3.328, 10.421], [7.498, 4.286, 10.019], [5.039, 7.69, 5.653], [6.31, 1.799, 12.789], [8.843, 9.262, 12.7], [7.689, 10.025, 10.502], [6.565, 1.788, 10.061], [5.02, 8.043, 10.473], [6.71, 7.757, 7.758], [0.316, 5.029, 7.663], [6.434, 0.191, 9.742], [4.252, 10.088, 12.168], [4.504, 6.445, 7.856], [2.979, 3.756, 7.558], [8.584, 1.284, 15.639], [3.079, 0.04, 11.07], [9.111, 3.6, 17.491], [4.164, 3.02, 8.383], [5.282, 6.058, 15.303], [7.83, 1.119, 12.739], [4.05, 3.232, 5.235], [1.812, 5.932, 9.599], [5.555, 2.891, 5.819], [8.563, -0.008, 11.744], [9.461, 0.794, 8.666], [3.743, 1.508, 8.791], [9.966, 0.881, 7.136], [5.282, 9.516, 9.771], [0.534, 10.145, 6.823], [2.902, 4.169, 5.967], [2.411, 9.718, 8.563], [5.995, 6.817, 9.94], [6.595, 4.036, 5.307], [7.877, 0.035, 18.556], [0.008, 2.388, 6.859], [2.163, 5.477, 14.726], [4.916, 8.592, 12.038], [3.032, 5.437, 11.883], [3.529, 7.55, 10.237], [0.559, 6.25, 8.674], [9.084, 4.483, 5.906], [4.019, 4.148, 17.267], [1.488, 8.949, 7.477], [4.835, 3.759, 9.706], [8.576, 0.774, 6.326], [6.12, 1.372, 5.644], [6.996, 5.216, 7.607], [7.029, 0.372, 6.58], [2.388, 6.645, 10.967], [2.605, 8.134, 6.591], [6.599, 0.377, 8.205], [6.583, 7.89, 6.134], [0.973, 10.203, 15.975], [3.278, 8.726, 20.074], [6.73, 5.373, 23.701], [1.811, 0.125, 21.895], [1.825, 6.502, 16.394], [2.922, 8.872, 22.177], [10.279, 10.267, 17.507], [9.588, 3.624, 21.697], [4.283, 3.456, 18.698], [2.282, 3.893, 19.489], [8.989, 8.441, 15.492], [9.411, 3.553, 19.46], [4.288, 1.875, 23.666], [8.686, 6.627, 16.014], [0.336, 0.122, 23.283], [4.341, 0.126, 21.701], [9.536, 1.875, 23.657], [2.925, 1.875, 22.186], [8.172, 5.373, 22.174], [9.535, 5.378, 23.653], [6.732, 8.868, 23.702], [2.652, 1.946, 19.764], [1.479, 1.873, 23.71], [5.587, 0.12, 23.286], [4.338, 3.622, 21.702], [2.397, 10.297, 17.884], [10.422, 1.837, 19.514], [7.057, 3.621, 21.895], [9.699, 6.822, 19.39], [5.585, 7.12, 23.28], [0.506, 4.874, 19.507], [5.586, 3.621, 23.287], [8.174, 1.872, 22.179], [8.21, 7.137, 17.984], [6.692, 2.476, 17.219], [1.808, 3.623, 21.896], [3.202, 5.583, 20.085], [5.59, 7.31, 19.207], [9.586, 7.122, 21.69], [7.058, 0.122, 21.892], [8.488, 5.38, 20.02], [0.547, 8.639, 19.487], [3.844, 1.679, 14.764], [0.333, 3.623, 23.285], [5.048, 9.202, 15.395], [2.922, 5.375, 22.18], [1.478, 5.376, 23.704], [9.59, 0.127, 21.695], [2.5, 4.733, 17.53], [4.336, 7.12, 21.696], [6.731, 1.869, 23.706], [3.8, 1.355, 18.11], [7.801, 2.268, 19.942], [4.268, 7.33, 15.423], [9.784, -0.041, 19.369], [5.38, 0.748, 19.025], [6.241, 8.998, 16.912], [8.125, 4.112, 14.986], [1.568, 8.328, 15.645], [0.333, 7.122, 23.277], [8.555, 8.656, 20.011], [1.805, 7.123, 21.885], [4.288, 8.871, 23.652], [8.172, 8.872, 22.172], [8.388, 10.103, 14.592], [3.827, 2.786, 16.436], [7.056, 7.122, 21.884], [1.48, 8.87, 23.702], [6.984, 8.558, 18.603], [9.537, 8.874, 23.647], [4.286, 5.376, 23.657], [3.718, 10.29, 13.694], [6.908, 1.495, 18.66], [5.039, 5.206, 16.695], [3.08, 3.03, 13.428], [1.943, 1.253, 15.291], [3.203, 4.789, 13.486], [10.499, 10.302, 14.264], [4.848, 5.135, 14.046], [2.11, 8.842, 18.75], [9.415, 4.466, 13.716], [10.535, 3.23, 13.718], [4.037, 7.103, 19.822], [4.348, 0.341, 16.304], [9.003, 4.867, 12.044], [8.162, 2.84, 16.224], [9.821, 6.042, 14.418], [1.049, 1.526, 13.142], [6.193, 3.24, 12.047], [6.51, 9.624, 14.253], [0.165, 8.001, 13.455], [1.357, 7.52, 11.769], [10.523, 6.481, 17.282], [2.818, 7.372, 18.073]]}, "run_times": ["melt and quench of 2 cells with the learned potential PET-MAD, 64 runs (166 atoms): 2,285 to 4,811 s each on 4 vCPUs (AMD EPYC, Intel Xeon).", "r²SCAN relaxation, 128 runs (166 atoms): 95 to 694 s each on 16 vCPUs (AMD EPYC, Intel Xeon).", "HSE06 single point, 4 runs (166 atoms): 393 to 558 s each on 16 vCPUs (AMD EPYC)."]}